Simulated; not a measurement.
{"formula": "Ni2Cu5Zn5", "space_group": "C2/m", "property": "Bader charges", "method": {"name": "r²SCAN, with Bader's analysis of the density", "program": "our DFT code", "known_error": "In our tests on over 100 crystals, our DFT code's and VASP's mean charges of an element differed by 0.01 e in the median, and by about 0.3 e at most, in perchlorates, where our DFT code's match a calculation with all the electrons."}, "notes": ["A Bader charge is not an oxidation state: in a salt it's usually smaller, and in an alloy it also counts how the atoms share the space.", "Our own script averages the atoms' charges, and gives any maximum of the density on a bond between two like atoms of a non-metal or metalloid to those atoms.", "Electrons between the atoms, as in an electride, count as an atom's unless the density has a maximum there."], "values": {"mean_charges_e": {"Ni": -0.18, "Cu": -0.12, "Zn": 0.19}, "mean_basin_volumes_Å3": {"Ni": 11.9, "Cu": 12.2, "Zn": 11.9}}, "structure": {"cell": {"a": 11.084, "b": 3.64, "c": 8.046, "beta": 117.29}, "sites": [["Ni", "4i", 0.3325, 0, 0.9983], ["Cu", "2a", 0, 0, 0], ["Cu", "4i", 0.0855, 0, 0.7559], ["Cu", "4i", 0.1682, 0, 0.5022], ["Zn", "2d", 0, 0.5, 0.5], ["Zn", "4i", 0.2491, 0, 0.2373], ["Zn", "4i", 0.4214, 0, 0.7585]], "relaxed_in": "r²SCAN", "starting_structure": "a calculated one from the Alexandria database"}, "ground_state": {"method": "r²SCAN", "program": "our DFT code", "energy_above_hull_meV_per_atom": 35, "magnetic_order": "none"}, "run_times": {"this_property": ["Our DFT code, r²SCAN single point with Bader charges (12 atoms, 735 k-points): 36 s on 16 vCPUs (Intel Xeon)."]}}